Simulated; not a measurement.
{"film": "amorphous In–Ga–Zn oxide (In:Ga:Zn = 2:2:1)", "defect": "one added H", "method": "Plane-wave PAW DFT in VASP 6.6.1, with the potentials In_d, Ga_d_GW, Zn, O and H, at 450 eV, in a periodic amorphous cell of about 72 metal atoms, made self-consistent at the one k-point (¼, ¼, ¼). Each run begins with a rough one in PBEsol, which in a charged cell gives a BRMIX warning, as it starts from neutral atoms. Every run is a single point at a structure that r²SCAN relaxed in our DFT code, in a cell that a learned potential had quenched. A defect's structure is a minimum from a search about one site. It needn't be the lowest there, nor its charge the stable one. The cell has one defect for about 100 O, and a uniform background cancels any charge. Its O are matched to the perfect film's by the least movement, which also names any vacant site, and a distance from the defect is from the nearest of that site and its H. r²SCAN and LAK are meta-GGAs, and HSE06 is a screened hybrid. A shift is a core electron's binding energy, as XPS sees it, less its element's mean in the perfect cell. An initial-state shift has no hole, and is that of the depth of r²SCAN's 1s level, for the metals too. A shift with the hole comes from the cost in total energy of taking an electron from one atom's O 1s, In 3d, Ga 2p or Zn 2p shell and out of the cell, while the valence electrons relax, without spin, and the atoms and the other core electrons are held. That cost less the 1s level's depth is set against its mean over eight O, or two atoms of that metal, drawn at random from the perfect cell, and the difference is added to the initial-state shift. A defect's cell is aligned with the perfect one on the levels of the half of the atoms that lie furthest from the defect. The atoms described are any hydroxyl's O, the nearest metal to any H on metal and, where electrons are trapped, the nearby metal or pair of metals whose spheres gain most s electrons in r²SCAN. Beside an H, those must also match the metals that hold the electrons in our DFT code. If that leaves no O or no metal, the most changed one is added, which is that within 4 Å whose 1s level the defect moves most, up or down. In, Ga and Zn count as bonded to O within 2.65, 2.35 and 2.5 Å, and to H within 2.45, 2.2 and 2.25, and H to O within 1.3.", "film's_making": "The film is modelled by 8 cubic, periodic and stoichiometric cells of 168 atoms, with no surface and no hydrogen of their own. A learned potential cooled each from a melt, at 10 K/ps from 1,900 to 700 K, at no pressure. r²SCAN relaxed the cells to zero pressure, though a cube keeps a shear stress of about 1 GPa, and aged them: it put a vacancy (neutral, and +2) or a proton at each O, or a hydride beside each metal atom, relaxed, undid that and relaxed again, and kept any form that was over 0.04 eV lower with no O–O or metal–metal bond. A wider search can still find lower ones. A sputtered or ALD film isn't made so, and its structure may differ.", "known_errors": "An initial-state shift can have the wrong sign beside a defect: in our first 450 or so defects, r²SCAN's hole added 0.4 to 1.0 eV at a hydroxyl, and took 0.3 to 1.0 eV from a metal with trapped electrons, 0.2 ± 0.1 from a hydride's metal and 0.1 ± 0.2 from an O beside a vacancy. Beside a charged defect that was alone, with no free carriers, the shifts would be roughly 0.2 eV higher for each positive charge and lower for each negative one, which can be 100% of them, and that isn't added. The few drawn atoms leave the zero of the shifts with a hole unsure by about 0.04 eV, or 8% of a shift of 0.5 eV. In five defects' cells, a cutoff of 600 eV or four k-points moved r²SCAN's shifts by at most 0.01 eV, or 2% of their mean size. Between gases, such shifts were within about 5% of those of PySCF with all electrons, though each metal had only two or three gases. No larger cell was tried, and no second code has repeated a film.", "lab_check": "Against hydroxyls' measured O 1s shifts in eight crystalline hydroxides and oxyhydroxides, r²SCAN's were 14% (0.16 eV) off on average, mostly too small, which passes our bar of 25%. LAK's and HSE06's were 12% off. In amorphous InGaZnO₄, ZnGa₂O₄ and ZnAl₂O₄, seven separations of O 1s from a metal's line, less the same in that metal's own oxide, were 92% (0.23 eV) off in r²SCAN, which misses that bar, though the sources themselves scatter by 0.1 to 0.3 eV. The shifts of metal–metal bonds in GaSe and InSe had the right sign and were 33% too small, but are too few for a test. No shift at a vacancy or a hydride was checked.", "series": "XPS shifts: added H atoms in amorphous In–Ga–Zn oxide (In:Ga:Zn = 2:2:1)", "cell": {"name": "cell 5, site 118", "atoms_with_no_defect": "In28 Ga28 Zn14 O98", "side_Å": 12.82, "film's_density_g/cm³": 5.88}, "charge": "−1", "hydrogen_is": "a hydroxyl", "atoms_within_4_Å_of_the_defect_or_described_below,_by_their_numbers_in_this_cell,_xyz_in_Å": "H 168: 0.00 0.00 0.00; O 161: -0.37 0.65 0.63; O 153: 0.43 -1.07 -1.34; O 137: 2.10 0.87 0.01; Ga 47: -1.47 -1.27 -1.26; In 23: 1.43 0.20 1.89; In 17: 1.27 0.83 -1.90; O 118: -1.77 -1.66 0.52; Zn 69: -1.76 1.75 -0.28; Ga 41: -1.72 -0.33 1.82; O 138: -2.07 0.42 -1.71; O 165: -0.32 -0.64 2.97; Ga 50: 1.82 -2.32 -1.38; O 72: -0.12 2.27 -2.38; O 157: -2.46 1.43 1.69; Zn 66: -0.92 -3.29 1.18; O 121: 2.23 -3.24 0.19; Zn 64: 3.19 2.40 -0.09; In 26: 2.57 -2.40 2.19", "about_this_form": ["A wider search in r²SCAN has since found a lower form at this site and charge.", "In r²SCAN this form's highest filled level lies over the conduction edge or within 0.3 eV of it, so in a larger cell the band may take its electrons.", "Its H is bonded as at charge +1, and metals nearby trap the two further electrons. Except in Ga-rich films with no In, such forms nearly always lie over their site's form at +1 in HSE06, even with the Fermi level at the conduction edge."], "atoms": [{"line": "O 1s of atom 161", "is": "a hydroxyl's O", "neighbours_(and_how_many_O_each_metal_has)": "Zn at 1.99 Å (4 O), Ga at 2.05 Å (5 O), In at 2.24 Å (4 O); H at 0.977 Å", "from_the_defect_Å": 0.98, "in_the_perfect_film": "Zn at 2.04 Å (4 O), In at 2.08 Å (5 O), Zn at 2.15 Å (4 O), In at 2.15 Å (5 O)", "moved_from_there_Å": 1.76, "initial-state_shift_in_r²SCAN_eV": 0.29, "of_which_the_change_from_the_perfect_film_eV": 0.27, "shift_with_the_hole_eV": {"r²SCAN": 0.98, "LAK": 1.08, "HSE06": 0.93}}, {"line": "In 3d of atom 23", "is": "a metal with a share of the trapped electrons", "neighbours": "O at 2.11, 2.19, 2.22 and 2.24 Å; nearest metal In at 2.86 Å", "from_the_defect_Å": 2.38, "in_the_perfect_film": "O at 2.04, 2.05, 2.08, 2.14 and 2.43 Å; nearest metal Ga at 3.04 Å", "moved_from_there_Å": 0.72, "s_electrons_gained_in_r²SCAN": 0.13, "initial-state_shift_in_r²SCAN_eV": -0.02, "of_which_the_change_from_the_perfect_film_eV": 0.3, "shift_with_the_hole_eV": {"r²SCAN": -0.74, "LAK": -0.78, "HSE06": -0.81}}, {"line": "In 3d of atom 26", "is": "a metal with a share of the trapped electrons", "neighbours": "O at 2.18, 2.19, 2.22, 2.25 and 2.32 Å; nearest metal In at 2.86 Å", "from_the_defect_Å": 4.14, "in_the_perfect_film": "O at 2.09, 2.15, 2.17, 2.21, 2.26 and 2.27 Å; nearest metal In at 3.09 Å", "moved_from_there_Å": 0.05, "s_electrons_gained_in_r²SCAN": 0.09, "initial-state_shift_in_r²SCAN_eV": -0.07, "of_which_the_change_from_the_perfect_film_eV": 0.41, "shift_with_the_hole_eV": {"r²SCAN": -0.73, "LAK": -0.77, "HSE06": -0.82}}], "other_atoms_within_4_Å": {"columns": "the atom (and its neighbours), its distance from the defect in Å, its initial-state shift in r²SCAN, and the change in that from the perfect film, in eV", "rows": ["O 153 (InGa2) 1.77 0.32 0.08", "O 137 (In2Zn) 2.28 -0.98 -0.10", "Ga 47 (4 O) 2.32 -0.14 0.20", "In 17 (5 O) 2.44 -0.33 -0.04", "O 118 (Ga2Zn) 2.48 -0.23 0.05", "Zn 69 (4 O) 2.50 -0.14 0.06", "Ga 41 (5 O) 2.52 -0.34 -0.20", "O 138 (InGaZn) 2.72 -0.24 -0.03", "O 165 (In2Ga) 3.05 -0.67 0.12", "Ga 50 (4 O) 3.25 -0.08 0.12", "O 72 (In2Ga) 3.29 -0.22 0.23", "O 157 (InGa2Zn) 3.31 0.14 -0.06", "Zn 66 (4 O) 3.61 -0.51 0.01", "O 121 (InGa2) 3.94 0.06 0.10", "Zn 64 (4 O) 4.00 -0.43 -0.35"]}, "initial-state_shifts_in_r²SCAN_of_the_cell's_97_O_other_than_a_hydroxyl's": {"mean_change_from_the_perfect_film_of_the_8_within_4_Å_eV": 0.05, "greatest_eV": {"here": 0.97, "at_the_same_sites_in_the_perfect_film": 0.89}, "number_over_+0.8_eV": {"here": 2, "at_the_same_sites_in_the_perfect_film": 2}}, "rough_addition_to_the_shifts_beside_the_defect_if_it_were_alone,_with_no_background_or_free_carriers,_as_a_point_charge_in_the_film's_calculated_static_permittivity_eV": -0.21, "mean_seconds_for_one_hole_on_16_vCPUs,_with_the_last_two_starting_from_r²SCAN's_orbitals": {"the start in PBEsol": 286, "r²SCAN": 476, "LAK": 567, "HSE06": 3186}, "run_times": ["r²SCAN ground state, with core levels and field gradients, in VASP, 2 runs (168 to 169 atoms): 591 to 689 s each on 16 vCPUs (AMD EPYC, Intel Xeon).", "single points with a core hole in r²SCAN, then LAK, then HSE06, in VASP, 3 runs (169 atoms): 3,824 to 5,008 s each on 16 vCPUs (AMD EPYC).", "LAK ground state, with core levels and field gradients, in VASP (169 atoms): 942 s on 16 vCPUs (AMD EPYC).", "HSE06 ground state, with core levels and field gradients, in VASP (169 atoms): 2,859 s on 16 vCPUs (Intel Xeon)."]}